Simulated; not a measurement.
{"formula": "AcMo(BO3)2", "space_group": "R-3", "property": "electric field gradients and quadrupole couplings", "method": {"name": "r²SCAN+U (U = 2.7 eV on Mo)", "program": "dft", "known_error": "In our tests on 74 crystals, none a known magnet or with a U, 83 quadrupole couplings lay typically 10% from the measured ones, but small ones can be far off, and in four salts with nearly degenerate d orbitals Fe's Mössbauer splittings were mostly 1.6 to 3 times too large."}, "notes": ["The gradients are for atoms at rest. Vzz is the tensor's principal value of largest size. A coupling is the size of eQVzz/h, for the isotope's tabulated quadrupole moment Q (Stone, IAEA, INDC(NDS)-0833, 2021).", "We haven't compared a gradient at Ac with measurement, so the known error doesn't cover it.", "The gradients are those of the magnetic state, whose order, uneven filling of the orbitals or slight distortion can give a site a gradient or an asymmetry that the structure's symmetry forbids. Where it makes a site's atoms differ, the largest is given. An NQR line leaves out the hyperfine field of that order, which would split it.", "The values leave out spin–orbit coupling.", "The remaining notes are on the crystal's structure and ground state.", "The gap in r²SCAN+U may be too narrow, but a U on Mo or W can also open a gap in a crystal that is really a metal.", "r²SCAN+U can choose the wrong magnetic order, or give one to a crystal that really has none."], "caution": "Some of these results are doubtful; see the notes after them.", "structure": {"cell": {"a": 5.048, "c": 16.923}, "sites": [["Ac", "3a", 0, 0, 0], ["Mo", "3b", 0, 0, 0.5], ["B", "6c", 0, 0, 0.239], ["O", "18f", 0.0401, 0.422, 0.909]], "relaxed_in": "r²SCAN+U (U = 2.7 eV on Mo)", "starting_structure": "a calculated one from the Alexandria database"}, "values": {"sites": {"Ac": {"Vzz_1e21_V_per_m2": -15.6, "asymmetry": 0.0}, "Mo": {"Vzz_1e21_V_per_m2": -1.28, "asymmetry": 0.0, "isotope": "95Mo", "quadrupole_coupling_size_MHz": 0.683, "highest_NQR_line_MHz": 0.205}, "B": {"Vzz_1e21_V_per_m2": 2.75, "asymmetry": 0.0, "Vzz_axis": "along c", "isotope": "11B", "quadrupole_coupling_size_MHz": 2.7, "highest_NQR_line_MHz": 1.35}, "O": {"Vzz_1e21_V_per_m2": -6.14, "asymmetry": 0.92, "isotope": "17O", "quadrupole_coupling_size_MHz": 3.8, "highest_NQR_line_MHz": 1.02}}}, "ground_state": {"method": "r²SCAN+U", "program": "dft", "energy_above_hull_meV_per_atom": 26, "magnetic_order": "ferromagnetic", "kind_of_order_is_decided_in_this_method": false}, "notes_on_the_results": {"notes": ["By Löwdin's projections, B's p orbital along the axis of Vzz holds 0.52 electrons, and the two across it 0.64 each on average. These counts move charge from anions to cations, so they compare only between sites with like neighbours, and to about 0.03 electron. In our tests an imbalance of under 0.2 electron followed the gradient poorly.", "Where the asymmetry is near 1, Vzz's sign and axis say little.", "The remaining notes are on the crystal's structure and ground state.", "The magnetic order is undecided, since the lowest states are too close to rank with confidence.", "The gap depends on the order: in r²SCAN+U and on the same k-points, another state, with opposed spins and no net moment, has a gap that is 0.22 eV wider."]}, "run_times": {"this_property": ["r²SCAN+U single point with electric field gradients (10 atoms, 400 k-points, spin-polarised): 9 s on 16 vCPUs (AMD EPYC).", "r²SCAN+U single point (10 atoms, 400 k-points, spin-polarised): 9 s on 16 vCPUs (AMD EPYC).", "Together these used 4.8 vCPU-minutes."]}}